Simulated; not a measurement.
{"formula": "Zr3VRu4", "space_group": "P4/mmm", "property": "magnetocrystalline anisotropy and orbital moments", "method": {"name": "r²SCAN with spin–orbit coupling, in the projected form, by second variation, summed by tetrahedra", "program": "dft", "known_error": "On 20 ferromagnetic metals in our tests, given their measured structures and orders, it had the measured easy direction for 16 and the anisotropy constant within a factor of two for 10, but another order can reverse its sign. r²SCAN has no unique form for spins that can tilt. On 60 random magnets with small cells, in the DFT code but with smearing, older PAW data and coarser k-meshes, the spin–orbit part in its multicollinear form, which we trust less, differed from the projected form's by a median of 21%, and had the other sign for 6. In the projected form, second variation came within 10% of self-consistent runs for 56 of the 58 of those that had both."}, "notes": ["In the calculated order, spins are opposed in half of the V–V pairs at 3.21 Å and in all at 4.54 Å. The real crystal's pattern can be another.", "The anisotropy is for 0 K, and includes the dipolar energy.", "The remaining notes are on the crystal's structure and ground state.", "r²SCAN can give a metal moments that are too large, or that the real one lacks, and can choose the wrong order."], "values": {"anisotropy_constant_MJ_per_m3": 0.088, "anisotropy_energy_meV_per_magnetic_atom": 0.072, "easy_axis": "a", "hard_axis": "c", "direction_is_clear_of_the_k_point_error": true}, "structure": {"cell": {"a": 3.214, "c": 12.686}, "sites": [["Zr", "1a", 0, 0, 0], ["Zr", "2g", 0, 0, 0.2602], ["V", "1b", 0, 0, 0.5], ["Ru", "2h", 0.5, 0.5, 0.1291], ["Ru", "2h", 0.5, 0.5, 0.3884]], "relaxed_in": "r²SCAN", "starting_structure": "a calculated one from the Alexandria database"}, "ground_state": {"method": "r²SCAN", "program": "dft", "energy_above_hull_meV_per_atom": 63, "magnetic_order": "antiferromagnetic"}, "notes_on_the_results": {"notes": ["Spin–orbit coupling is added to the collinear state by second variation. In r²SCAN the spin moments within atomic spheres are V ±1.09 μB.", "The easiest direction is a. Spins along b cost 0.072 meV per magnetic atom more, and along c, the hardest, 0.207. The barrier between the first two is K = 0.088 MJ/m³, to within about 0.003 from the k-points and how they are summed. The order has less symmetry than the crystal, and this is for the domain whose spins are reversed by the shortest step along b and kept by that along a.", "In meV per magnetic atom, the energy along b less that along a is made of +0.058 from spin–orbit coupling in second variation with smearing, +0.002 from removing the smearing and +0.012 from the dipolar fields between the atoms (without a sample's shape). Half the change in each element's spin–orbit energy is Zr +0.000, V +0.010, Ru +0.046. That splits what two elements cause together equally between them, and would add up to the first part if second order were exact.", "Orbital moments projected on orthogonalised (Löwdin) atomic orbitals are all under 0.002 μB.", "The dipolar part is summed over the spin density of the run without spin–orbit coupling. It leaves out each atom's field on itself, taking an atom to be all the points that lie nearest to it.", "In its projected form, r²SCAN sees the spin density only along the direction that is being tested, so a tilt of the spins away from that direction has no exchange field.", "The finest k-mesh has 1,152 points. The directions' energies are summed on it by tetrahedra, which have no smearing but converge more slowly with the k-mesh. The density, the spin and orbital moments and the elements' shares have a Gaussian smearing of 0.1 eV. The PAW data and the cutoff, of 495 eV, are the defaults of the DFT code."]}, "run_times": {"this_property": ["r²SCAN single point (16 atoms, 144 k-points, spin-polarised): 46 s on 8 vCPUs (Intel Xeon).", "NumPy and SciPy, dipolar sum over the spin density: 10 s on 8 vCPUs (Intel Xeon).", "r²SCAN single point with force-theorem magnetic anisotropy, continued from the converged state (16 atoms, 144 k-points, 1,152-point k-mesh for the non-self-consistent bands, spin-polarised): 8.1 min on 8 vCPUs (Intel Xeon).", "Together these used 73 vCPU-minutes."]}}